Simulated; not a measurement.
{"formula": "HfGeSi", "space_group": "Cmcm", "property": "orbital make-up of the electronic states", "method": {"name": "r²SCAN, with Löwdin's projections of the states", "program": "our DFT code", "known_error": "In our tests on 61 crystals, our DFT code and VASP agreed within 0.05 eV on a centre and 1 point on a share nine times in ten, but another choice of orbitals often changes a share by 10 to 60% of itself, and typically moves a centre by 0.1 eV, or by 0.3 for an early metal's d and 0.7 for a metal's p."}, "notes": ["Our DFT code projects the states on free atoms' orbitals, made orthogonal by Löwdin's method, and our own script averages over energy, so counts and shares are approximate.", "A shell's centre is the mean energy of the middle 80% of its filled states, over all its element's atoms, and its marks are the means around their 10% and 90% points. Its count includes its share of the bonds, so a formally empty shell has one too.", "Energies are from the Fermi level, and states are counted down to −17 eV. A shell may have gaps between its marks, so its centre is a mean and needn't be a level. Weight in a distant band can pull a mark far out, and the centre too.", "Densities of states are of both spins, and are converged to about 5%, except beside narrow peaks and in dips. Those at the Fermi level are averaged over about 0.1 eV, so beside a steep edge they take in its tail.", "The rest of the states lies in shells that aren't named, such as most elements' outer s, or in no orbital, as between the atoms. Most metals' empty p shells aren't projected on, so their neighbours' counts and shares take in part of that weight.", "These states are calculated without spin–orbit coupling, which would split Hf 5d."], "structure": {"cell": {"a": 3.71, "b": 14.933, "c": 3.69}, "sites": [["Hf", "4c", 0, 0.11, 0.25], ["Ge", "4c", 0, 0.4406, 0.25], ["Si", "4c", 0, 0.7497, 0.25]], "relaxed_in": "r²SCAN", "starting_structure": "a calculated one from the Alexandria database"}, "values": {"filled_shells": {"Hf 5d": {"electrons_per_atom": 3.3, "centre_eV": -3.4, "lower_mark_eV": -8.6, "upper_mark_eV": -1.1}, "Ge 4s": {"electrons_per_atom": 1.3, "centre_eV": -9.59, "lower_mark_eV": -12.5, "upper_mark_eV": -4.6}, "Ge 4p": {"electrons_per_atom": 2.7, "centre_eV": -4.24, "lower_mark_eV": -8.9, "upper_mark_eV": -1.9}, "Si 3p": {"electrons_per_atom": 2.7, "centre_eV": -4.17, "lower_mark_eV": -9.3, "upper_mark_eV": -1.6}}, "states_at_the_fermi_level_per_eV_per_atom": 0.23, "mean_states_per_eV_per_atom_in_ranges_from_the_fermi_level": {"−1.5 to 0 eV": 0.21, "−0.3 to 0 eV": 0.15, "0 to 0.3 eV": 0.36, "0 to 1.5 eV": 0.42}, "shares_at_the_fermi_level_percent": {"Hf 5d": 50, "Si 3p": 22, "Ge 4p": 18, "Ge 4s": 1, "the rest": 9}, "states_at_the_fermi_level_per_eV_per_atom_of_its_element": {"Hf 5d": 0.35, "Ge 4s": 0.008, "Ge 4p": 0.12, "Si 3p": 0.15}}, "ground_state": {"method": "r²SCAN", "program": "our DFT code", "energy_above_hull_meV_per_atom": 61, "magnetic_order": "none"}, "notes_on_the_results": {"notes": ["Within 1.5 eV of the Fermi level the density of states, per eV and atom and averaged over about 0.1 eV, is highest (0.54) at the upper end of that range. Within 1.5 eV of the Fermi level it is lowest (0.093) at −0.35 eV."]}, "run_times": {"this_property": ["Our DFT code, r²SCAN single point with density of states (6 atoms, 10×10×10 k-mesh, 18×18×18 k-mesh for the density of states): 30 s on 16 vCPUs (AMD EPYC)."]}}